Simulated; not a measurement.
{"series": "A free film of a compound in the phase monoclinic (P2₁/c) with (010) faces, 6 layers of cations thick, at its crystal's own lattice, with 2 × (H2O taken up) on each face of the cell", "what_changes": "the compound", "about": "These values are gathered from the members' own records, and the series may have further members that aren't given here. A pair of members is compared in the methods that have both. The methods disagree on it if two put it in opposite orders, each by more than any stated margin, and it's otherwise too close to tell if one is within that margin. Signs are counted likewise. A percentage is null where the mean size is within the margin. Agreement between methods doesn't show that they're right.", "quantities": [{"quantity": "the mean surface energy of its two faces, against free H2O at 0 K, in J/m²", "methods_and_checks": ["Single points, in VASP unless another code is named, on r²SCAN+rVV10 structures that the learned potential PET-MAD searched, at 0 K with static nuclei. One-shot HSE06 is HSE06's energy and levels on r²SCAN+rVV10's orbitals, without self-consistency. r²SCAN+rVV10's adsorption energies of water, with no vibrations, against 10 heats measured on oxides' powders: 39% off on average (our mark is 25%), and 10 are too large in size; the changes between them are 59% off (mark 50%), and 26 of 33 go the right way. This missed our marks. r²SCAN+rVV10's adsorption energies of water and ammonia, with no vibrations, against 6 from thermal desorption off single faces of TiO2 and MgO: 24% off on average (our mark is 25%), and 5 are too large in size; the changes between them are 40% off (mark 50%), and 6 of 6 go the right way. This met our marks. r²SCAN+rVV10's surface energies with water, against 7 measured on powders: 62% off on average (our mark is 25%), and 0 are too large in size; the changes between them are 92% off (mark 50%), and 13 of 17 go the right way. This missed our marks. A search with twice the effort, from another seed, found a lower form, by over 0.02 J/m², in 3 of 34 films with an ending or moved ions that keep their phase. The largest gain was 0.09 J/m², or 8% of their mean surface energy. The records give the forms so found, but a film with no such start may have missed as much."], "members": [{"member": "HfO2", "r²SCAN+rVV10": -0.177, "r²SCAN": -0.22, "PBEsol": -0.252, "LDA": -0.559, "one-shot HSE06": -0.108, "HSE06": -0.113}, {"member": "ZrO2", "r²SCAN+rVV10": -0.148, "r²SCAN": -0.184, "PBEsol": -0.212, "LDA": -0.507, "one-shot HSE06": -0.076, "HSE06": -0.081}, {"member": "Hf0.5Zr0.5O2", "r²SCAN+rVV10": -0.162, "r²SCAN": -0.201, "PBEsol": -0.232, "LDA": -0.534, "one-shot HSE06": -0.091, "HSE06": -0.096}], "agreement": {"margin": 0.02, "all methods": {"on_each_member's_sign": {"agree": 3, "disagree": 0}, "on_each_pair's_order": {"agree": 1, "disagree": 0, "too_close_to_tell": 2}}, "r²SCAN against r²SCAN+rVV10": {"on_each_member's_sign": {"agree": 3, "disagree": 0}, "on_each_pair's_order": {"agree": 1, "disagree": 0, "too_close_to_tell": 2}, "mean_difference": -0.0393, "mean_absolute_difference_as_percent_of_the_mean_size": 24.2, "mean_absolute_difference_in_changes_between_members_as_percent_of_their_mean_size": null}, "PBEsol against r²SCAN+rVV10": {"on_each_member's_sign": {"agree": 3, "disagree": 0}, "on_each_pair's_order": {"agree": 1, "disagree": 0, "too_close_to_tell": 2}, "mean_difference": -0.0697, "mean_absolute_difference_as_percent_of_the_mean_size": 42.9, "mean_absolute_difference_in_changes_between_members_as_percent_of_their_mean_size": null}, "LDA against r²SCAN+rVV10": {"on_each_member's_sign": {"agree": 3, "disagree": 0}, "on_each_pair's_order": {"agree": 1, "disagree": 0, "too_close_to_tell": 2}, "mean_difference": -0.371, "mean_absolute_difference_as_percent_of_the_mean_size": 228.5, "mean_absolute_difference_in_changes_between_members_as_percent_of_their_mean_size": null}, "one-shot HSE06 against r²SCAN+rVV10": {"on_each_member's_sign": {"agree": 3, "disagree": 0}, "on_each_pair's_order": {"agree": 1, "disagree": 0, "too_close_to_tell": 2}, "mean_difference": 0.0707, "mean_absolute_difference_as_percent_of_the_mean_size": 43.5, "mean_absolute_difference_in_changes_between_members_as_percent_of_their_mean_size": null}, "HSE06 against r²SCAN+rVV10": {"on_each_member's_sign": {"agree": 3, "disagree": 0}, "on_each_pair's_order": {"agree": 1, "disagree": 0, "too_close_to_tell": 2}, "mean_difference": 0.0657, "mean_absolute_difference_as_percent_of_the_mean_size": 40.5, "mean_absolute_difference_in_changes_between_members_as_percent_of_their_mean_size": null}}}, {"quantity": "the film's energy over the compound's usual crystal, against free H2O at 0 K, in meV per cation", "methods_and_checks": ["Single points, in VASP unless another code is named, on r²SCAN+rVV10 structures that the learned potential PET-MAD searched, at 0 K with static nuclei. One-shot HSE06 is HSE06's energy and levels on r²SCAN+rVV10's orbitals, without self-consistency. r²SCAN+rVV10's adsorption energies of water, with no vibrations, against 10 heats measured on oxides' powders: 39% off on average (our mark is 25%), and 10 are too large in size; the changes between them are 59% off (mark 50%), and 26 of 33 go the right way. This missed our marks. r²SCAN+rVV10's adsorption energies of water and ammonia, with no vibrations, against 6 from thermal desorption off single faces of TiO2 and MgO: 24% off on average (our mark is 25%), and 5 are too large in size; the changes between them are 40% off (mark 50%), and 6 of 6 go the right way. This met our marks. r²SCAN+rVV10's surface energies with water, against 7 measured on powders: 62% off on average (our mark is 25%), and 0 are too large in size; the changes between them are 92% off (mark 50%), and 13 of 17 go the right way. This missed our marks. A search with twice the effort, from another seed, found a lower form, by over 0.02 J/m², in 3 of 34 films with an ending or moved ions that keep their phase. The largest gain was 0.09 J/m², or 8% of their mean surface energy. The records give the forms so found, but a film with no such start may have missed as much."], "members": [{"member": "HfO2", "r²SCAN+rVV10": -48.4, "r²SCAN": -60.2, "PBEsol": -69.1, "LDA": -153.1, "one-shot HSE06": -29.6, "HSE06": -31.0}, {"member": "ZrO2", "r²SCAN+rVV10": -41.4, "r²SCAN": -51.3, "PBEsol": -59.1, "LDA": -141.4, "one-shot HSE06": -21.2, "HSE06": -22.5}, {"member": "Hf0.5Zr0.5O2", "r²SCAN+rVV10": -44.9, "r²SCAN": -55.6, "PBEsol": -64.0, "LDA": -147.4, "one-shot HSE06": -25.1, "HSE06": -26.5}], "agreement": {"margin": 3.0, "all methods": {"on_each_member's_sign": {"agree": 3, "disagree": 0}, "on_each_pair's_order": {"agree": 3, "disagree": 0}}, "r²SCAN against r²SCAN+rVV10": {"on_each_member's_sign": {"agree": 3, "disagree": 0}, "on_each_pair's_order": {"agree": 3, "disagree": 0}, "mean_difference": -10.8, "mean_absolute_difference_as_percent_of_the_mean_size": 24.1, "mean_absolute_difference_in_changes_between_members_as_percent_of_their_mean_size": 27.1}, "PBEsol against r²SCAN+rVV10": {"on_each_member's_sign": {"agree": 3, "disagree": 0}, "on_each_pair's_order": {"agree": 3, "disagree": 0}, "mean_difference": -19.2, "mean_absolute_difference_as_percent_of_the_mean_size": 42.7, "mean_absolute_difference_in_changes_between_members_as_percent_of_their_mean_size": 42.9}, "LDA against r²SCAN+rVV10": {"on_each_member's_sign": {"agree": 3, "disagree": 0}, "on_each_pair's_order": {"agree": 3, "disagree": 0}, "mean_difference": -102.0, "mean_absolute_difference_as_percent_of_the_mean_size": 228.1, "mean_absolute_difference_in_changes_between_members_as_percent_of_their_mean_size": 67.1}, "one-shot HSE06 against r²SCAN+rVV10": {"on_each_member's_sign": {"agree": 3, "disagree": 0}, "on_each_pair's_order": {"agree": 3, "disagree": 0}, "mean_difference": 19.6, "mean_absolute_difference_as_percent_of_the_mean_size": 43.7, "mean_absolute_difference_in_changes_between_members_as_percent_of_their_mean_size": 20.0}, "HSE06 against r²SCAN+rVV10": {"on_each_member's_sign": {"agree": 3, "disagree": 0}, "on_each_pair's_order": {"agree": 3, "disagree": 0}, "mean_difference": 18.2, "mean_absolute_difference_as_percent_of_the_mean_size": 40.6, "mean_absolute_difference_in_changes_between_members_as_percent_of_their_mean_size": 21.4}}}, {"quantity": "the film's gap, in eV", "methods_and_checks": ["Single points, in VASP unless another code is named, on r²SCAN+rVV10 structures that the learned potential PET-MAD searched, at 0 K with static nuclei. One-shot HSE06 is HSE06's energy and levels on r²SCAN+rVV10's orbitals, without self-consistency. The crystals' ionisation energies in HSE06, one-shot or self-consistent, against 9 from photoemission on oxides and GaN: 7% off on average (our mark is 10%), and 3 are too large in size; the changes between them are 71% off (mark 50%), and 24 of 27 go the right way. This missed our marks. A search with twice the effort, from another seed, found a lower form, by over 0.02 J/m², in 3 of 34 films with an ending or moved ions that keep their phase. The largest gain was 0.09 J/m², or 8% of their mean surface energy. The records give the forms so found, but a film with no such start may have missed as much. With hydrogen on the faces, the levels depend on which of several nearly tied arrangements is lowest. In 33 of our first 94 watered films with several forms, those within 0.1 eV of each other differed by over 0.5 eV in the vacuum's step, and by up to 1.9 eV, or 30% of an ionisation energy. One-shot gaps are wider than self-consistent ones by 10% in TiO2, 32% in CeO2, and within 5% of them in our other compounds that had both."], "members": [{"member": "HfO2", "r²SCAN+rVV10": 4.7, "one-shot HSE06": 5.91, "HSE06": 5.82}, {"member": "ZrO2", "r²SCAN+rVV10": 4.27, "one-shot HSE06": 5.45, "HSE06": 5.35}, {"member": "Hf0.5Zr0.5O2", "r²SCAN+rVV10": 4.4, "one-shot HSE06": 5.59, "HSE06": 5.49}], "agreement": {"margin": 0.05, "all methods": {"on_each_member's_sign": {"agree": 3, "disagree": 0}, "on_each_pair's_order": {"agree": 3, "disagree": 0}}, "one-shot HSE06 against r²SCAN+rVV10": {"on_each_member's_sign": {"agree": 3, "disagree": 0}, "on_each_pair's_order": {"agree": 3, "disagree": 0}, "mean_difference": 1.19, "mean_absolute_difference_as_percent_of_the_mean_size": 26.8, "mean_absolute_difference_in_changes_between_members_as_percent_of_their_mean_size": 7.0}, "HSE06 against r²SCAN+rVV10": {"on_each_member's_sign": {"agree": 3, "disagree": 0}, "on_each_pair's_order": {"agree": 3, "disagree": 0}, "mean_difference": 1.1, "mean_absolute_difference_as_percent_of_the_mean_size": 24.6, "mean_absolute_difference_in_changes_between_members_as_percent_of_their_mean_size": 9.3}}}, {"quantity": "the crystal's ionisation energy through the film's faces, as their mean, in eV", "methods_and_checks": ["Single points, in VASP unless another code is named, on r²SCAN+rVV10 structures that the learned potential PET-MAD searched, at 0 K with static nuclei. One-shot HSE06 is HSE06's energy and levels on r²SCAN+rVV10's orbitals, without self-consistency. The crystals' ionisation energies in HSE06, one-shot or self-consistent, against 9 from photoemission on oxides and GaN: 7% off on average (our mark is 10%), and 3 are too large in size; the changes between them are 71% off (mark 50%), and 24 of 27 go the right way. This missed our marks. A search with twice the effort, from another seed, found a lower form, by over 0.02 J/m², in 3 of 34 films with an ending or moved ions that keep their phase. The largest gain was 0.09 J/m², or 8% of their mean surface energy. The records give the forms so found, but a film with no such start may have missed as much. With hydrogen on the faces, the levels depend on which of several nearly tied arrangements is lowest. In 33 of our first 94 watered films with several forms, those within 0.1 eV of each other differed by over 0.5 eV in the vacuum's step, and by up to 1.9 eV, or 30% of an ionisation energy. One-shot gaps are wider than self-consistent ones by 10% in TiO2, 32% in CeO2, and within 5% of them in our other compounds that had both."], "members": [{"member": "HfO2", "r²SCAN+rVV10": 5.96, "one-shot HSE06": 6.69, "HSE06": 6.69}, {"member": "ZrO2", "r²SCAN+rVV10": 6.07, "one-shot HSE06": 6.8, "HSE06": 6.8}, {"member": "Hf0.5Zr0.5O2", "r²SCAN+rVV10": 6.0, "one-shot HSE06": 6.74, "HSE06": 6.74}], "agreement": {"margin": 0.05, "all methods": {"on_each_member's_sign": {"agree": 3, "disagree": 0}, "on_each_pair's_order": {"agree": 2, "disagree": 0, "too_close_to_tell": 1}}, "one-shot HSE06 against r²SCAN+rVV10": {"on_each_member's_sign": {"agree": 3, "disagree": 0}, "on_each_pair's_order": {"agree": 2, "disagree": 0, "too_close_to_tell": 1}, "mean_difference": 0.733, "mean_absolute_difference_as_percent_of_the_mean_size": 12.2, "mean_absolute_difference_in_changes_between_members_as_percent_of_their_mean_size": 9.1}, "HSE06 against r²SCAN+rVV10": {"on_each_member's_sign": {"agree": 3, "disagree": 0}, "on_each_pair's_order": {"agree": 2, "disagree": 0, "too_close_to_tell": 1}, "mean_difference": 0.733, "mean_absolute_difference_as_percent_of_the_mean_size": 12.2, "mean_absolute_difference_in_changes_between_members_as_percent_of_their_mean_size": 9.1}}}, {"quantity": "the energy of the change from the bare film, against free H2O at 0 K, in eV for each (H2O taken up)", "methods_and_checks": ["Single points, in VASP unless another code is named, on r²SCAN+rVV10 structures that the learned potential PET-MAD searched, at 0 K with static nuclei. One-shot HSE06 is HSE06's energy and levels on r²SCAN+rVV10's orbitals, without self-consistency. r²SCAN+rVV10's adsorption energies of water, with no vibrations, against 10 heats measured on oxides' powders: 39% off on average (our mark is 25%), and 10 are too large in size; the changes between them are 59% off (mark 50%), and 26 of 33 go the right way. This missed our marks. r²SCAN+rVV10's adsorption energies of water and ammonia, with no vibrations, against 6 from thermal desorption off single faces of TiO2 and MgO: 24% off on average (our mark is 25%), and 5 are too large in size; the changes between them are 40% off (mark 50%), and 6 of 6 go the right way. This met our marks. r²SCAN+rVV10's surface energies with water, against 7 measured on powders: 62% off on average (our mark is 25%), and 0 are too large in size; the changes between them are 92% off (mark 50%), and 13 of 17 go the right way. This missed our marks. A search with twice the effort, from another seed, found a lower form, by over 0.02 J/m², in 3 of 34 films with an ending or moved ions that keep their phase. The largest gain was 0.09 J/m², or 8% of their mean surface energy. The records give the forms so found, but a film with no such start may have missed as much."], "members": [{"member": "HfO2", "r²SCAN+rVV10": -1.622, "r²SCAN": -1.466, "PBEsol": -1.423, "LDA": -1.884, "one-shot HSE06": -1.267, "HSE06": -1.27}, {"member": "ZrO2", "r²SCAN+rVV10": -1.464, "r²SCAN": -1.314, "PBEsol": -1.29, "LDA": -1.746, "one-shot HSE06": -1.147, "HSE06": -1.152}, {"member": "Hf0.5Zr0.5O2", "r²SCAN+rVV10": -1.534, "r²SCAN": -1.381, "PBEsol": -1.349, "LDA": -1.808, "one-shot HSE06": -1.199, "HSE06": -1.203}], "agreement": {"margin": 0.03, "all methods": {"on_each_member's_sign": {"agree": 3, "disagree": 0}, "on_each_pair's_order": {"agree": 3, "disagree": 0}}, "r²SCAN against r²SCAN+rVV10": {"on_each_member's_sign": {"agree": 3, "disagree": 0}, "on_each_pair's_order": {"agree": 3, "disagree": 0}, "mean_difference": 0.153, "mean_absolute_difference_as_percent_of_the_mean_size": 9.9, "mean_absolute_difference_in_changes_between_members_as_percent_of_their_mean_size": 3.8}, "PBEsol against r²SCAN+rVV10": {"on_each_member's_sign": {"agree": 3, "disagree": 0}, "on_each_pair's_order": {"agree": 3, "disagree": 0}, "mean_difference": 0.186, "mean_absolute_difference_as_percent_of_the_mean_size": 12.1, "mean_absolute_difference_in_changes_between_members_as_percent_of_their_mean_size": 15.8}, "LDA against r²SCAN+rVV10": {"on_each_member's_sign": {"agree": 3, "disagree": 0}, "on_each_pair's_order": {"agree": 3, "disagree": 0}, "mean_difference": -0.273, "mean_absolute_difference_as_percent_of_the_mean_size": 17.7, "mean_absolute_difference_in_changes_between_members_as_percent_of_their_mean_size": 12.7}, "one-shot HSE06 against r²SCAN+rVV10": {"on_each_member's_sign": {"agree": 3, "disagree": 0}, "on_each_pair's_order": {"agree": 3, "disagree": 0}, "mean_difference": 0.336, "mean_absolute_difference_as_percent_of_the_mean_size": 21.8, "mean_absolute_difference_in_changes_between_members_as_percent_of_their_mean_size": 24.1}, "HSE06 against r²SCAN+rVV10": {"on_each_member's_sign": {"agree": 3, "disagree": 0}, "on_each_pair's_order": {"agree": 3, "disagree": 0}, "mean_difference": 0.332, "mean_absolute_difference_as_percent_of_the_mean_size": 21.5, "mean_absolute_difference_in_changes_between_members_as_percent_of_their_mean_size": 25.3}}}, {"quantity": "the mean surface stress, in N/m", "methods_and_checks": ["Single points, in VASP unless another code is named, on r²SCAN+rVV10 structures that the learned potential PET-MAD searched, at 0 K with static nuclei. One-shot HSE06 is HSE06's energy and levels on r²SCAN+rVV10's orbitals, without self-consistency. It hasn't been checked against measurements. A search with twice the effort, from another seed, found a lower form, by over 0.02 J/m², in 3 of 34 films with an ending or moved ions that keep their phase. The largest gain was 0.09 J/m², or 8% of their mean surface energy. The records give the forms so found, but a film with no such start may have missed as much."], "members": [{"member": "HfO2", "r²SCAN+rVV10": -0.82}, {"member": "ZrO2", "r²SCAN+rVV10": -0.58}, {"member": "Hf0.5Zr0.5O2", "r²SCAN+rVV10": -0.74}]}]}